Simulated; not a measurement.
{"formula": "KClO3", "space_group": "R3m", "property": "band gap", "method": {"name": "HSE06, without phonons or spin–orbit coupling, but for the values that name the coupling", "program": "dft"}, "notes": ["Coordinates of k are in the reciprocal axes of the conventional cell.", "The remaining notes are on the crystal's structure and ground state.", "A real form can lie above another if it is made at high pressure or temperature. DFT can also misrank two forms, as r²SCAN puts rutile above anatase, and hcp Co above bcc."], "caution": "The crystal's structure or ground state is in some doubt; see the notes after the results.", "structure": {"cell": {"a": 5.74, "c": 8.521}, "sites": [["K", "3a", 0, 0, 0], ["Cl", "3a", 0, 0, 0.4857], ["O", "9b", 0.1392, 0.8608, 0.4189]], "relaxed_in": "r²SCAN", "starting_structure": "a calculated one from the Materials Project"}, "values": {"band_gap_eV": 6.75, "gap_type": "direct", "valence_top_at": "zone-boundary point k = (0, 0, 1.5)", "conduction_bottom_at": "zone-boundary point k = (0, 0, 1.5)", "least_direct_gap_eV": 6.75, "band_gap_with_spin_orbit_eV": 6.74}, "measured": ["Measured on KClO3 (P21/m): band gap 8.0 eV (reflection and photoemission yield spectra)."], "ground_state": {"method": "r²SCAN", "program": "dft", "energy_above_hull_meV_per_atom": 112, "band_gap_eV": 5.53, "magnetic_order": "none"}, "notes_on_the_results": {"notes": ["The gap with spin–orbit coupling is HSE06's, less the 0.01 eV that the coupling takes from the gap in r²SCAN on this structure.", "The remaining notes are on the crystal's structure and ground state.", "Another structure of this formula, a measured one (COD 2106873) in space group P2_1/m, lies 7 meV per atom below the crystal."], "on_the_method": {"known_error": "In our tests on 19 crystals other than halides to which it gave over 6 eV, HSE06 missed the measured gap, mostly an edge of absorption, by 0.65 eV on average, and was usually too narrow."}}, "run_times": {"this_property": ["HSE06 single point with band energies (5 atoms, 80 k-points, bands at 1 k-point): 7 s on 16 vCPUs (AMD EPYC).", "r²SCAN+SOC single point with band energies (5 atoms, 112 k-points, with a search for the band edges over many further k-points): 7 s on 16 vCPUs (AMD EPYC).", "Together these used 3.7 vCPU-minutes.", "Of these, the runs added for a study of the band edges with spin–orbit coupling (methods run: r²SCAN+SOC) used 1.9 vCPU-minutes.", "A calculation may also rest on runs that weren't added for it."]}}